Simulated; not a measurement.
{"formula": "BaCuSb", "space_group": "P6_3/mmc", "property": "electron–phonon coupling and superconductivity", "method": {"name": "An attempt at harmonic phonons and their coupling to the electrons by linear response in r²SCAN, without spin–orbit coupling, and then at the isotropic Eliashberg equations, with an assumed μ* of 0.13, the conventional value (arXiv:cond-mat/9604124), which we take at the phonons' root mean square energy", "program": "dft"}, "notes": ["The second relaxation and the linear response have no dispersion forces."], "caution": "Some of these results are doubtful; see the notes after them.", "structure": {"cell": {"a": 4.572, "c": 9.517}, "sites": [["Ba", "2a", 0, 0, 0], ["Cu", "2c", "1/3", "2/3", 0.25], ["Sb", "2d", "1/3", "2/3", 0.75]], "relaxed_in": "r²SCAN+rVV10", "starting_structure": "a calculated one from the Materials Project"}, "values": {"electron_phonon_coupling_lambda": null, "superconducting_temperature_K": null}, "ground_state": {"method": "r²SCAN+rVV10", "program": "dft", "energy_above_hull_meV_per_atom": 0, "magnetic_order": "none"}, "notes_on_the_results": {"notes": ["No value is given. It is a semimetal or a poor metal, with a plasma energy of 0.6 eV in r²SCAN, whose few carriers depend too much on the functional and the mesh.", "The run's numbers follow all the same. They may be far off.", "The DFT code relaxed the crystal again in r²SCAN, where its volume is 1.8% larger. Linear response gave its harmonic phonons and their coupling to the electrons, on a mesh that stands for a supercell 14 Å wide. The electrons' smearing of 0.4 eV, with which the phonons were calculated, can hide a weak charge-density wave. For the sums over the Fermi surface, the phonons and their coupling were interpolated onto a much denser mesh.", "Coupling: λ = 0.04, with 0.06 states per eV per atom at r²SCAN's Fermi level. The phonons that couple have a logarithmic mean of 8.3 meV and a root mean square of 11.3 meV, so λ⟨ω²⟩ = 6 meV². That product goes inversely as the mass of the atoms that move, so it weighs light atoms most, and compares the strength of scattering only between crystals of like masses. The highest phonon is 20.9 meV.", "Phonons under 9.6 meV give half of λ. By wavevector, the 3% of the zone that couples most strongly gives half. The three lowest of the 18 branches give 40%. By the atoms that move, Ba gives 0.02, Cu gives 0.01 and Sb gives 0.01.", "Transition: the isotropic Eliashberg equations give none down to 0.1 K with an assumed repulsion of μ* = 0.13, or even 0.10.", "The coupling makes the electrons 1 + λ = 1.04 times as heavy, and with that their heat capacity over the temperature is γ = 0.43 mJ/(mol K²) per formula unit. The bands alone give a plasma energy of E = 0.6 eV and a Fermi speed of v = 0.27 × 10⁶ m/s, in the mean over directions. With no isotropic transition, no gap, penetration depth or coherence length is given.", "With an eighth of the points on the mesh for the Fermi surface, λ comes out 19% higher. The density of states on the mesh for the Fermi surface is 14% below the converged one, so λ is probably about as much too low. The figure that is given for the states at the Fermi level is the converged one, and not the mesh's. The phonons' own mesh wasn't refined. At q = (0.5, 0, 0) and q = (0.5, 0, 0.5) in the reciprocal axes of the cell that is given, where a distortion would double the primitive cell, the phonons are merely interpolated, so an instability there could be missed.", "The remaining notes are on the crystal's structure and ground state.", "The ground state's bands, in r²SCAN+rVV10, touch or overlap only slightly, and that functional can close a real gap."], "on_the_method": {"known_error": "In our tests on 39 superconductors it gave 0.3 to 5.5 times the measured transition temperature, and typically 1.3 times, on 20 its λ was typically 1.5 times the value inferred from experiment, and a few metals that hardly superconduct, or don't, got transitions of up to 12 K. Those runs had passed the checks that this one failed."}}, "run_times": {"this_property": ["r²SCAN single point, 2 runs (6 atoms): 5 s (75 k-points) and 12 s (726 k-points) on 4 vCPUs (AMD EPYC).", "r²SCAN relaxation, 2 runs (6 atoms): 7 s (256 k-points, 2 steps) and 8 s (147 k-points, 4 steps) on 4 vCPUs (AMD EPYC).", "r²SCAN DFPT electron–phonon coupling with its ground state, Boltzmann resistivity and Eliashberg equations (6 atoms, 144 k-points, 18-point q-mesh, 3,888-point fine k- and q-mesh): 45 min on 16 vCPUs (AMD EPYC).", "Together these used 12 vCPU-hours."]}}